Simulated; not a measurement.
{"formula": "LuScO2", "space_group": "R-3m", "property": "orbital make-up of the electronic states", "method": {"name": "r²SCAN, with Löwdin's projections of the states", "program": "our DFT code", "known_error": "In our tests on 61 crystals, our DFT code and VASP agreed within 0.05 eV on a centre and 1 point on a share nine times in ten, but another choice of orbitals often changes a share by 10 to 60% of itself, and typically moves a centre by 0.1 eV, or by 0.3 for an early metal's d and 0.7 for a metal's p."}, "notes": ["Our DFT code projects the states on free atoms' orbitals, made orthogonal by Löwdin's method, and our own script averages over energy, so counts and shares are approximate.", "A shell's centre is the mean energy of the middle 80% of its filled states, over all its element's atoms, and its marks are the means around their 10% and 90% points. Its count includes its share of the bonds, so a formally empty shell has one too.", "What a shell has below the lowest energy that is counted, as in the 2s bands of N, O and F, is left out, so its count can be short.", "Energies are from the Fermi level, and states are counted down to −12 eV. A shell may have gaps between its marks, so its centre is a mean and needn't be a level. Weight in a distant band can pull a mark far out, and the centre too.", "Densities of states are of both spins, and are converged to about 5%, except beside narrow peaks and in dips. Those at the Fermi level are averaged over about 0.1 eV, so beside a steep edge they take in its tail.", "The rest of the states lies in shells that aren't named, such as most elements' outer s, or in no orbital, as between the atoms. Most metals' empty p shells aren't projected on, so their neighbours' counts and shares take in part of that weight.", "The d shells of Lu and Sc are wide enough to take in part of the neighbours' states, so their weight in the filled states and at the Fermi level can be too high.", "r²SCAN puts Lu's filled 4f levels too high, so their centre is too shallow.", "These states are calculated without spin–orbit coupling, which would split Lu 4f."], "caution": "The crystal's structure or ground state is in some doubt; see the notes after the results.", "structure": {"cell": {"a": 3.466, "c": 18.294}, "sites": [["Lu", "3a", 0, 0, 0], ["Sc", "3b", 0, 0, 0.5], ["O", "6c", 0, 0, 0.3894]], "relaxed_in": "r²SCAN", "starting_structure": "a calculated one from the Alexandria database"}, "values": {"filled_shells": {"Lu 5d": {"electrons_per_atom": 1.3, "centre_eV": -5.83, "lower_mark_eV": -7.1, "upper_mark_eV": -2.1}, "Lu 4f": {"electrons_per_atom": 14.0, "centre_eV": -5.2, "lower_mark_eV": -5.8, "upper_mark_eV": -4.6}, "Sc 3d": {"electrons_per_atom": 1.5, "centre_eV": -2.46, "lower_mark_eV": -6.4, "upper_mark_eV": -0.4}, "O 2p": {"electrons_per_atom": 4.9, "centre_eV": -5.69, "lower_mark_eV": -6.9, "upper_mark_eV": -4.2}}, "states_at_the_fermi_level_per_eV_per_atom": 0.18, "mean_states_per_eV_per_atom_in_ranges_from_the_fermi_level": {"−1.5 to 0 eV": 0.22, "−0.3 to 0 eV": 0.14, "0 to 0.3 eV": 0.34, "0 to 1.5 eV": 0.38}, "shares_at_the_fermi_level_percent": {"Sc 3d": 73, "Lu 5d": 12, "O 2p": 4, "the rest": 11}, "states_at_the_fermi_level_per_eV_per_atom_of_its_element": {"Lu 5d": 0.083, "Lu 4f": 0.001, "Sc 3d": 0.52, "O 2p": 0.014}}, "ground_state": {"method": "r²SCAN", "program": "our DFT code", "energy_above_hull_meV_per_atom": 79, "magnetic_order": "none"}, "notes_on_the_results": {"notes": ["Within 1.5 eV of the Fermi level the density of states, per eV and atom and averaged over about 0.1 eV, is highest (0.70) at +0.45 eV. It stays above half of that from +0.12 to +0.83 eV. Within 1.5 eV of the Fermi level it is lowest (0.13) at −0.05 eV.", "The remaining notes are on the crystal's structure and ground state.", "The ground state's bands, in r²SCAN, touch or overlap only slightly, and that functional can close a real gap."]}, "run_times": {"this_property": ["Our DFT code, r²SCAN single point with density of states (4 atoms, 12×12×12 k-mesh, 22×22×22 k-mesh for the density of states): 14 s on 16 vCPUs (AMD EPYC)."]}}